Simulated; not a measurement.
{"formula": "Mo4GaSnC2", "space_group": "P-6m2", "property": "Mössbauer parameters", "of": {"nucleus": "119Sn"}, "method": {"name": "r²SCAN", "program": "dft", "known_error": "In our tests its isomer shifts missed 27 measured ones by 0.12 mm/s on average, and its splittings were typically a quarter off, and too large for tin(II)."}, "notes": ["The parameters are for atoms at rest. Velocities are for the γ ray of 23.87 keV. The splitting has the sign of eQVzz, for the excited level's tabulated quadrupole moment Q of −132 mb (Stone, IAEA, INDC(NDS)-0833, 2021).", "The isomer shift is against CaSnO₃ or SnO₂, from the density at the nucleus by a straight line that is fitted to the measured shifts of 27 sites. How well it ranks similar crystals hasn't been tested.", "Spin–orbit coupling is left out, which can move the gradients at and beside Sn. In our tests it moved some heavy elements' by next to nothing, and Bi's in Bi₂Se₃ by over half.", "The remaining notes are on the crystal's structure and ground state.", "r²SCAN puts grey tin, the reference for Sn, about 0.1 eV per atom too far below white tin, the metal (against the real difference in Mehl et al., arXiv:2010.07168). So a metal's formation energy can be about 0.1 eV too high for each Sn atom, as our fit to measured intermetallics also finds, with a wide scatter. That changes its energy above the hull only where elemental Sn is a competing phase."], "structure": {"cell": {"a": 3.141, "c": 13.111}, "sites": [["Mo", "2g", 0, 0, 0.3243], ["Mo", "2h", "1/3", "2/3", 0.1552], ["Ga", "1a", 0, 0, 0], ["Sn", "1d", "1/3", "2/3", 0.5], ["C", "2i", "2/3", "1/3", 0.2414]], "relaxed_in": "r²SCAN", "starting_structure": "a calculated one from the Open Quantum Materials Database"}, "values": {"sites": {"Sn": {"isomer_shift_mm_per_s": 1.92, "quadrupole_splitting_mm_per_s": 2.15, "Vzz_1e21_V_per_m2": -25.9, "asymmetry": 0, "Vzz_axis": "along c"}}}, "ground_state": {"method": "r²SCAN", "program": "dft", "energy_above_hull_meV_per_atom": 110, "magnetic_order": "none"}, "notes_on_the_results": {"notes": ["By Löwdin's projections, Sn's valence shell holds 1.36 s and 2.70 p electrons, of which the p orbital along the axis of Vzz holds 1.13 electrons, and the two across it 0.79 each on average. These counts move charge from anions to cations, so they compare only between sites with like neighbours, and to about 0.03 electron. In our tests such counts followed large changes of a gradient, but not always those of about 10%. In a few test crystals an s electron was worth about +3.6 mm/s of shift, and a p electron −0.4."]}, "run_times": {"this_property": ["r²SCAN single point with electric field gradients (8 atoms, 4,732 k-points): 23 s on 16 vCPUs (Intel Xeon).", "r²SCAN single point with electric field gradients (8 atoms, 2,000 k-points): 32 s on 4 vCPUs (Intel Xeon).", "r²SCAN single point (8 atoms, 1,024 k-points): 50 s on 4 vCPUs (Intel Xeon).", "Together these used 12 vCPU-minutes."]}}